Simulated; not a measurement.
{"title": "HCl breaking the Si–Si dimer bond of (*Si)₂(*SiI)SiI, on Si(100)-(2×1), with one I on each dimer atom", "sort": "cleavage of a dimer bond", "process": "chemical etching, by neutral molecules or atoms in a vacuum, with no ions, light or solvent", "equation": "(*Si)₂(*SiI)SiI + HCl(g) → (*Si)₂SiICl + *SiHI", "notation": "A star marks an atom that is bound to the rest of the solid, a dot a dangling bond, and (g) one molecule or atom in the gas.", "surface": "Si(100)-(2×1), with one I on each dimer atom. It was made from the H-ended face, with I in place of each H.", "molecules": ["HCl, hydrogen chloride"], "series": [{"series": "A molecule breaks one of a surface atom's bonds (the proton's relay: none; the surface: Si(100)-(2×1), with one I on each dimer atom; the site: 1; the bond: to *SiI (a dimer bond); the atom's end groups: I; the atom's bonds to the solid: 3)", "what_changes": "the etchant", "here": "HCl"}, {"series": "A molecule breaks one of a surface atom's bonds (the etchant: HCl; the proton's relay: none; the atom's end groups: I; the atom's bonds to the solid: 3; the kind of bond: one to the solid)", "what_changes": "the surface and its site", "here": "Si(100)-(2×1), with one I on each dimer atom; site 1; (*Si)₂(*SiI)SiI; bond to *SiI (a dimer bond)"}], "method": {"slab": "The slab was cut from the bulk crystal, with 7 atomic layers and an H-capped back. The lowest 2 layers and their H are held. For this record DFT relaxed all but the 32 held atoms of the slab's 80 (Si₅₆H₁₆I₈), in a periodic cell of 10.87 by 10.87 Å at 90° (1.18 nm²) that is 27.5 Å high. The cell's sides and the held atoms' places were set beforehand, with our DFT code, another plane-wave PAW code.", "dft": "Plane-wave PAW DFT in VASP 6.6.1, with a cutoff of 500 eV, a 2×2 mesh of k-points shifted from Γ by 0.5 and 0.5 of a step, Gaussian smearing of 0.01 eV and a dipole correction. Each gas is one molecule in a box, at the same cutoff. The PAW datasets are VASP's Cl_h, H_GW, I and Si, whose projectors are applied in real space on slabs. Structures were converged on r²SCAN+rVV10's own forces, to 0.03 eV/Å unless a doubt says otherwise, by our optimiser, in which a learned potential only chooses the next point. A few later relaxations took BFGS steps instead. Each energy is then a single point from a fresh start, with its total moment held at a whole number. Where a closed shell on a slab had orbitals that polarise easily, or a narrow gap, a start with opposed moments was tried too, and a triplet if that won, if the gap was narrow or, in r²SCAN+rVV10, if one atom had filled and empty levels close together. A molecule with a small gap was tried at other total moments. Other methods began from r²SCAN+rVV10's moments, and on a slab kept an open shell's total. The lowest state is given, and that search can miss a lower one. The values in HSE06-D3(BJ), rev-vdW-DF2 and RPBE are such single points on r²SCAN+rVV10's structures, and not those methods' own minima or saddles. RPBE has no dispersion term, so can put a state that dispersion binds, as it does a large adsorbed molecule, far too high. Short launches in RPBE start each run, seed its spins, and print the charges of r²SCAN+rVV10's orbitals, which they then hold still. Their energies and forces, of which VASP can warn, aren't used. HSE06's exact exchange is on VASP's coarser grid (PRECFOCK = Fast), which by an estimate puts about 1% of such cases off by 0.02 to 0.05 eV, or over 10% of a small value.", "search": "Paths were searched with the potential PET-MAD (PET-MAD-S 1.6, learned from r²SCAN without spin), with D3(BJ) added. From 1 choice of reacting atoms it relaxed 96 poses with the bonds half made, tried to climb from 2 of them to saddles, and drove the bonds from 10 other starts, and found 3 paths, repeats included. 2 of the lowest paths were then tried in DFT. The record gives one that runs downhill from the gas if there is one, and otherwise the lowest, preferring those without side reactions. Each saddle has a negative curvature in DFT, and was followed down on both sides. A lower path, or another reaction altogether, may exist. Any barrier between the gas and the path's start wasn't searched for in DFT. Beside those counts, a second search from 21 new starts, with another learned potential, offered DFT one further path. The path that is given came from it. The lowest product was also sought by a second search, from new starts.", "zero_point_terms": "They are harmonic, from the vibrations of 10 atoms at and around the reacting bonds, with all the others held. DFT's are from central differences of 0.03 Å, which soften the turning of an X–H, so that a free H₂'s or HF's reads up to about 200i cm⁻¹. "}, "known_errors": ["Where 17 saddles from the same search were set against experiments, mostly for small molecules on silicon and metals, r²SCAN+rVV10's energy from the gas was off by 0.38 eV on average (70% of their mean size), and too low in 16. Against seven measured activation energies of eliminations from silanes, halodisilanes and germanes in the gas, r²SCAN+rVV10 with zero-point terms was off by 0.18 eV on average (8%), and missed our mark on the changes between like reactions (0.28 eV off, or about 100% of their mean size). On those molecules ωB97M-V (7%) and CCSD(T) (5%) met our marks. The highest step of one atom's removal didn't predict the measured activation energies of eight whole etches of Si and SiO₂, and missed our mark. Three of those, all by halogens or their atoms, had a stage for which no path to a stable product was found, and the other five were off by 0.8 eV on average (about 80%). These checks, and any counts of repeated searches, are from calculations in our DFT code, another code. The quickest 26 of 28 steps that were searched afresh in both codes had the same sort of outcome, though in one a search found only a part of the path. Their r²SCAN+rVV10 barriers and other energies differed by a mean 0.018 eV (under 2%), and by at most 0.05 eV but for two reaction energies (0.13 and 0.28 eV), whose searches probably found different products. The other 2 weren't compared.", "In a random 44 steps with a whole barrier, a harder search from another seed moved that by a mean 0.04 eV (3%), and lowered no highest saddle by over 0.05 eV, but in two it found only a barrier 0.3 or 0.5 eV (5 or 48%) higher. Of eight with a partial or stray path, it lowered one by 1.05 eV (75% of those barriers' mean). Of 11 with no barrier, it gave a saddle in one. ", "Energies are electronic ones, extrapolated to no smearing, with no zero-point, thermal or entropy terms and no spin–orbit coupling. They hold for this slab and coverage, and the slab's size wasn't varied for this case."], "doubts": ["This face is ideally flat, whereas an etched wafer is rougher.", "Some of these results are doubtful; see the notes after them."], "reacting_bonds": {"mechanism_searched": "The reacting Si atom gains Cl, and the Si atom from which it parts gains H.", "site_and_mechanism": "directly", "bonds_to_form": ["Si49–Cl81", "Si52–H82"], "bonds_to_break": ["Cl81–H82", "Si49–Si52"]}, "outcome": "One saddle was found on the path.", "values": [{"quantity": "barrier", "definition": "The energy of the saddle less that of the path's start.", "eV": {"r²SCAN+rVV10": 2.63, "HSE06-D3(BJ)": 2.64, "rev-vdW-DF2": 2.31, "RPBE": 3.2}, "agreement": "The slab's 3 methods with dispersion span 0.33 eV, or 13% of r²SCAN+rVV10's value.", "zero_point_term_to_add_eV": {"r²SCAN+rVV10": -0.05}}, {"quantity": "saddle's energy from the gas", "definition": "The energy of the saddle less that of the reactants apart. It's negative where the saddle lies below the gas's level.", "eV": {"r²SCAN+rVV10": 2.41, "HSE06-D3(BJ)": 2.4, "rev-vdW-DF2": 2.1, "RPBE": 3.19}, "agreement": "The slab's 3 methods with dispersion agree on the sign, and span 0.31 eV, or 13% of r²SCAN+rVV10's value. RPBE, without dispersion, has the same sign as r²SCAN+rVV10.", "zero_point_term_to_add_eV": {"r²SCAN+rVV10": -0.03}}, {"quantity": "reverse barrier", "definition": "The energy of the saddle less that of the path's end.", "eV": {"r²SCAN+rVV10": 1.26, "HSE06-D3(BJ)": 1.4, "rev-vdW-DF2": 1.13, "RPBE": 1.18}, "agreement": "The slab's 3 methods with dispersion span 0.27 eV, or 21% of r²SCAN+rVV10's value.", "zero_point_term_to_add_eV": {"r²SCAN+rVV10": -0.08}}, {"quantity": "adsorption energy", "definition": "The energy of the path's start less that of the reactants apart. It's negative where the gas binds, before it reacts. Only places near the reacting sites were searched.", "eV": {"r²SCAN+rVV10": -0.22, "HSE06-D3(BJ)": -0.24, "rev-vdW-DF2": -0.21, "RPBE": 0.0}, "agreement": "The slab's 3 methods with dispersion agree on the sign, and span 0.03 eV, or 14% of r²SCAN+rVV10's value.", "zero_point_term_to_add_eV": {"r²SCAN+rVV10": 0.02}}, {"quantity": "reaction energy", "definition": "The energy of the path's end less that of the reactants apart. It's negative where the step releases energy. The product is the minimum in which this path ends, and may not be the lowest.", "eV": {"r²SCAN+rVV10": 1.15, "HSE06-D3(BJ)": 1.01, "rev-vdW-DF2": 0.97, "RPBE": 2.01}, "agreement": "The slab's 3 methods with dispersion agree on the sign, and span 0.18 eV, or 16% of r²SCAN+rVV10's value. RPBE, without dispersion, has the same sign as r²SCAN+rVV10.", "zero_point_term_to_add_eV": {"r²SCAN+rVV10": 0.05}}, {"quantity": "reaction energy to the lowest product found", "definition": "The same equation's energy, to the lowest product found, which was built from another form of it by exchanging the places of unlike groups on one or two atoms, and relaxed by DFT. No path to that product was calculated. This case's series take this value. Its route or site: directly. In it Si49 is bonded to H82, Cl81, Si41, Si48 and I73; Si52 is bonded to H82, Si43, Si44 and I76; Cl81 is bonded to Si49; H82 is bonded to Si52 and Si49.", "eV": {"r²SCAN+rVV10": 0.76, "HSE06-D3(BJ)": 0.65, "rev-vdW-DF2": 0.66, "RPBE": 1.55}, "agreement": "The slab's 3 methods with dispersion agree on the sign, and span 0.11 eV, or 14% of r²SCAN+rVV10's value. RPBE, without dispersion, has the same sign as r²SCAN+rVV10."}], "rate_constants": {"about": "log₁₀ of rates in s⁻¹ over one saddle at one site, by harmonic transition-state theory. Each takes its method's energies, and r²SCAN+rVV10's quantum vibrations of the atoms that the zero-point terms cover, with those under 50 cm⁻¹ raised to that. The spread is that of the methods with dispersion. It isn't the whole error, since tunnelling, other paths, anharmonic motion and the other atoms' entropy are left out. None is given where a barrier is too low for the theory, or from a molecule that the method binds by under 3kT. They haven't been checked against measurements, and aren't rates of growth or etching.", "tables": [{"of": "From the gas over the saddle. It's for a free site and an ideal gas at 1 Torr, and holds while adsorbed molecules mostly desorb again. None is given where they would mostly fill the site.", "rates": [{"celsius": 25, "log10_per_second": {"r²SCAN+rVV10": -37.9, "HSE06-D3(BJ)": -37.7, "rev-vdW-DF2": -32.6, "RPBE": -51.1}, "spread_in_decades": 5.3}, {"celsius": 250, "log10_per_second": {"r²SCAN+rVV10": -20.5, "HSE06-D3(BJ)": -20.4, "rev-vdW-DF2": -17.5, "RPBE": -28.1}, "spread_in_decades": 3.0}, {"celsius": 600, "log10_per_second": {"r²SCAN+rVV10": -11.2, "HSE06-D3(BJ)": -11.1, "rev-vdW-DF2": -9.4, "RPBE": -15.7}, "spread_in_decades": 1.8}]}, {"of": "From the path's start over the saddle. The molecule can desorb instead, so this doesn't rank gases by how readily they react.", "rates": [{"celsius": 25, "log10_per_second": {"r²SCAN+rVV10": -32.3, "HSE06-D3(BJ)": -32.5, "rev-vdW-DF2": -26.9, "RPBE": null}, "spread_in_decades": 5.6}, {"celsius": 250, "log10_per_second": {"r²SCAN+rVV10": -13.7, "HSE06-D3(BJ)": -13.8, "rev-vdW-DF2": -10.7, "RPBE": null}, "spread_in_decades": 3.1}]}, {"of": "Backwards from the path's end over the saddle.", "rates": [{"celsius": 25, "log10_per_second": {"r²SCAN+rVV10": -7.2, "HSE06-D3(BJ)": -9.5, "rev-vdW-DF2": -5.0, "RPBE": -5.9}, "spread_in_decades": 4.5}, {"celsius": 250, "log10_per_second": {"r²SCAN+rVV10": 1.6, "HSE06-D3(BJ)": 0.3, "rev-vdW-DF2": 2.8, "RPBE": 2.3}, "spread_in_decades": 2.5}, {"celsius": 600, "log10_per_second": {"r²SCAN+rVV10": 6.3, "HSE06-D3(BJ)": 5.5, "rev-vdW-DF2": 7.1, "RPBE": 6.7}, "spread_in_decades": 1.6}]}]}, "states": {"about": "All of these are r²SCAN+rVV10's, unless a key names another method. An atom's number is its place in the cell, and a bonded neighbour is any atom within about 1.3 times the sum of the covalent radii, which at a saddle can be a mere contact. Energies count from the surface before the step, with any arriving gas far away. An imaginary wavenumber is from DFT's curvature along a direction that the optimiser's model gave, so its size is roughly a lower limit. Stiff vibrations are the harmonic ones above 1300 cm⁻¹, of the atoms around the reacting bonds alone. A slab's gap and edges are those of the whole thin slab at its k-points, surface states and underside included, so they aren't the material's own. Those points omit Γ, so they can overstate even the slab's gap, and serve only to compare states. Where a molecule has no bound empty level, its LUMO is a state of its box. The dipole is the whole cell's, and is positive where its positive end is on top. Bader's charges are left out where their basins were doubtful, and on a slab with covalent bonds between like atoms, where their signs can mislead. Hirshfeld's are on another scale, and are usually several times smaller. ", "in_order": [{"state": "the surface before the step", "is": "a minimum", "lengths_Å": {"Si49–Si52": 2.41}, "bonded_neighbours_Å": {"Si49": "Si48 2.33, Si41 2.33, Si52 2.41, I73 2.45", "Si52": "Si43 2.38, Si44 2.38, Si49 2.41, I76 2.46"}, "hirshfeld_charges_e": {"Si49": 0.04, "Si52": 0.06}, "gap_eV": {"r²SCAN+rVV10": 1.4, "HSE06-D3(BJ)": 1.84}, "band_edges_from_the_vacuum_eV": {"r²SCAN+rVV10": {"highest_filled": -5.53, "lowest_empty": -4.13}, "HSE06-D3(BJ)": {"highest_filled": -5.86, "lowest_empty": -4.01}}, "dipole_e_Å": -0.28}, {"state": "the arriving gas", "is": "a molecule of HCl", "lengths_Å": {"Cl81–H82": 1.28}, "stiff_vibrations_per_cm": [2979], "bonded_neighbours_Å": {"Cl81": "H82 1.28", "H82": "Cl81 1.28"}, "hirshfeld_charges_e": {"Cl81": -0.11, "H82": 0.11}, "homo_lumo_gap_eV": {"r²SCAN+rVV10": 7.79, "HSE06-D3(BJ)": 8.3}}, {"state": "the path's start", "is": "a minimum", "energy_eV": -0.22, "lengths_Å": {"Si49–Cl81": 5.71, "Si52–H82": 4.87, "Cl81–H82": 1.29, "Si49–Si52": 2.41}, "stiff_vibrations_per_cm": [2819], "bonded_neighbours_Å": {"Si49": "Si48 2.33, Si41 2.33, Si52 2.41, I73 2.46", "Si52": "Si44 2.38, Si43 2.38, Si49 2.41, I76 2.46", "Cl81": "H82 1.29", "H82": "Cl81 1.29"}, "hirshfeld_charges_e": {"Si49": 0.04, "Si52": 0.06, "Cl81": -0.13, "H82": 0.05}, "gap_eV": {"r²SCAN+rVV10": 1.4, "HSE06-D3(BJ)": 1.85}, "dipole_e_Å": -0.52}, {"state": "the saddle", "is": "a saddle", "energy_eV": 2.41, "lengths_Å": {"Si49–Cl81": 3.04, "Si52–H82": 1.78, "Cl81–H82": 1.8, "Si49–Si52": 2.84}, "angles_deg": {"H82–Cl81–Si49": 29, "Si52–Si49–Cl81": 67, "Cl81–H82–Si52": 130, "Si49–Si52–H82": 35}, "imaginary_wavenumber_per_cm": 690, "stiff_vibrations_per_cm": [1341], "bonded_neighbours_Å": {"Si49": "H82 1.70, Si48 2.31, Si41 2.33, Si52 2.84, I73 2.43", "Si52": "H82 1.78, Si43 2.36, Si44 2.40, Si49 2.84, I76 2.46", "Cl81": "Si50 2.62", "H82": "Si49 1.70, Si52 1.78"}, "hirshfeld_charges_e": {"Si49": 0.09, "Si52": 0.12, "Cl81": -0.15, "H82": -0.04}, "gap_eV": {"r²SCAN+rVV10": 1.33, "HSE06-D3(BJ)": 1.78}, "dipole_e_Å": -0.34, "other_bonds_since_the_reactants": "Si50–Cl81 formed"}, {"state": "the path's end", "is": "a minimum", "energy_eV": 1.15, "lengths_Å": {"Si49–Cl81": 2.1, "Si52–H82": 1.53, "Cl81–H82": 2.63, "Si49–Si52": 3.38}, "stiff_vibrations_per_cm": [1868], "bonded_neighbours_Å": {"Si49": "H82 1.89, Cl81 2.10, Si41 2.34, Si48 2.39, I73 2.48", "Si52": "H82 1.53, Si43 2.33, Si44 2.38, I76 2.47", "Cl81": "Si49 2.10", "H82": "Si52 1.53, Si49 1.89"}, "hirshfeld_charges_e": {"Si49": 0.13, "Si52": 0.1, "Cl81": -0.09, "H82": -0.1}, "gap_eV": {"r²SCAN+rVV10": 1.42, "HSE06-D3(BJ)": 1.87}, "dipole_e_Å": -0.27, "other_bonds_since_the_reactants": "Si49–H82 formed"}]}, "structures": {"about": "Positions in Å of the reacting groups and the atoms that hold them, with the vacuum along +z. The minima and saddles are r²SCAN+rVV10's. The slab is periodic in its plane, so two bonded atoms may be printed a cell apart.", "the path's start": "Si41 4.18 6.75 13.72; Si43 4.03 1.45 13.72; Si44 6.70 4.12 13.72; Si48 1.40 3.98 13.72; Si49 3.17 4.98 14.84; Si50 6.01 7.58 14.99; Si52 4.87 3.28 14.99; I73 2.23 5.89 16.91; I76 5.07 3.09 17.43; Cl81 4.13 5.70 20.43; H82 3.88 5.58 19.17", "the saddle": "Si41 4.18 6.84 13.78; Si43 4.00 1.41 13.66; Si44 6.72 4.13 13.83; Si48 1.38 3.91 13.66; Si49 2.97 5.14 14.81; Si50 6.01 7.60 15.18; Si52 4.92 3.10 15.04; I73 1.65 6.03 16.64; I76 4.72 2.52 17.42; Cl81 5.12 5.79 16.86; H82 4.37 4.67 15.66", "the path's end": "Si41 4.12 6.85 13.76; Si43 4.04 1.31 13.69; Si44 6.76 4.11 13.78; Si48 1.48 3.99 13.79; Si49 2.85 5.43 15.12; Si50 6.00 7.71 14.98; Si52 5.11 2.91 15.01; I73 0.84 6.25 16.31; I76 4.71 2.49 17.41; Cl81 4.01 5.62 16.86; H82 4.02 3.98 14.80"}, "notes_on_the_results": {"doubts": ["The layer is crowded, with a I of the reacting atom 3.76 Å from another atom's, and the energies include that strain or its relief."]}, "run_times": ["r²SCAN+rVV10 relaxation in VASP, with the learned potential PET-MAD choosing the steps (80 atoms): 516 s on 16 vCPUs (AMD EPYC).", "r²SCAN+rVV10 single point in VASP, after a rough start in RPBE, 10 runs (80 to 82 atoms): 227 to 622 s each on 32 vCPUs (AMD EPYC, Intel Xeon).", "search for the step's paths with the learned potential PET-MAD and D3(BJ) (82 atoms): 1,578 s on 16 vCPUs (AMD EPYC).", "starts for a second search with the learned potential PET-MAD and D3(BJ) (82 atoms): 304 s on 8 vCPUs (AMD EPYC).", "searches for saddles and their ends with a learned potential, and not DFT (82 atoms): 121 s on one shared H100.", "single points on a second search's paths with the learned potential PET-MAD and D3(BJ) (82 atoms): 38 s on 4 vCPUs (AMD EPYC).", "r²SCAN+rVV10 relaxation in VASP, with the learned potential PET-MAD choosing the steps, 5 runs (80 to 82 atoms): 317 to 787 s each on 32 vCPUs (AMD EPYC, Intel Xeon).", "r²SCAN+rVV10 relaxation of a molecule in VASP, with the learned potential PET-MAD choosing the steps (2 atoms): 57 s on 8 vCPUs (AMD EPYC).", "r²SCAN+rVV10 single point of a molecule in VASP, after a rough start in RPBE (2 atoms): 91 s on 8 vCPUs (AMD EPYC).", "r²SCAN+rVV10 search for saddles and their ends in VASP, with the learned potential PET-MAD choosing the steps (82 atoms): 9,531 s on 32 vCPUs (AMD EPYC).", "search for the lowest product with the learned potential PET-MAD and D3(BJ) (82 atoms): 170 s on 16 vCPUs (AMD EPYC).", "first guesses at the step's saddles with the learned potential PET-MAD and D3(BJ) (82 atoms): 273 s on 16 vCPUs (AMD EPYC).", "relaxations with a learned potential, and not DFT (82 atoms): 29 s on one shared H100.", "checks of the proposed structures with the learned potential PET-MAD and D3(BJ) (82 atoms): 21 s on 8 vCPUs (Intel Xeon).", "r²SCAN+rVV10 relaxation in VASP, by BFGS steps (82 atoms): 949 s on 32 vCPUs (Intel Xeon).", "rev-vdW-DF2 single point in VASP, after a rough start in RPBE, 5 runs (80 to 82 atoms): 339 to 419 s each on 16 vCPUs (AMD EPYC).", "RPBE single point in VASP, after a rough start in RPBE, 5 runs (80 to 82 atoms): 187 to 287 s each on 16 vCPUs (AMD EPYC, Intel Xeon).", "HSE06-D3(BJ) single point in VASP, after a rough start in RPBE, 5 runs (80 to 82 atoms): 801 to 1,236 s each on 32 vCPUs (AMD EPYC, Intel Xeon).", "rev-vdW-DF2 single point of a molecule in VASP, after a rough start in RPBE (2 atoms): 48 s on 8 vCPUs (AMD EPYC).", "RPBE single point of a molecule in VASP, after a rough start in RPBE (2 atoms): 26 s on 8 vCPUs (AMD EPYC).", "HSE06-D3(BJ) single point of a molecule in VASP, after a rough start in RPBE (2 atoms): 37 s on 8 vCPUs (AMD EPYC).", "r²SCAN+rVV10 force constants by finite differences in VASP, 4 runs (80 to 82 atoms): 4,156 to 5,874 s each on 32 vCPUs (AMD EPYC).", "r²SCAN+rVV10 force constants by finite differences in VASP (2 atoms): 359 s on 8 vCPUs (AMD EPYC)."]}